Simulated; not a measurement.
{"formula": "SrY2Ru", "space_group": "P4/mmm", "property": "electric field gradients and quadrupole couplings", "method": {"name": "r²SCAN", "program": "dft", "known_error": "In our tests on 74 crystals, 83 quadrupole couplings of various elements lay typically 10% from the measured ones, and within 25% four times in five, though small ones can be far off."}, "notes": ["The gradients are for atoms at rest. Vzz is the tensor's principal value of largest size. A coupling is the size of eQVzz/h, for the isotope's tabulated quadrupole moment Q (Stone, IAEA, INDC(NDS)-0833, 2021)."], "caution": "Some of these results are doubtful; see the notes after them.", "structure": {"cell": {"a": 3.475, "c": 10.02}, "sites": [["Sr", "1a", 0, 0, 0], ["Y", "2h", 0.5, 0.5, 0.3384], ["Ru", "1b", 0, 0, 0.5]], "relaxed_in": "r²SCAN", "starting_structure": "a calculated one from the Alexandria database"}, "values": {"sites": {"Sr": {"Vzz_1e21_V_per_m2": -8.43, "asymmetry": 0.0, "isotope": "87Sr", "quadrupole_coupling_size_MHz": 62.2, "highest_NQR_line_MHz": 10.4}, "Y": {"Vzz_1e21_V_per_m2": -0.37, "asymmetry": 0.0}, "Ru": {"Vzz_1e21_V_per_m2": 3.64, "asymmetry": 0.0, "Vzz_axis": "along c", "isotope": "101Ru", "quadrupole_coupling_size_MHz": 40.5, "highest_NQR_line_MHz": 12.2}}}, "ground_state": {"method": "r²SCAN", "program": "dft", "energy_above_hull_meV_per_atom": 88, "magnetic_order": "none"}, "notes_on_the_results": {"notes": ["By Löwdin's projections, Ru's d orbitals hold 7.52 electrons, and dxy + dx²−y² − (dxz + dyz)/2 − dz² is −0.14, with z along the axis of Vzz. These counts move charge from anions to cations, so they compare only between sites with like neighbours, and to about 0.03 electron. A positive imbalance makes Vzz more positive, but uneven p orbitals, which aren't counted, often outweigh it.", "At Sr and Y, a coarser mesh of k-points may change the gradient by up to a quarter, or by 0.04 × 10²¹ V/m² where it is small."]}, "run_times": {"this_property": ["r²SCAN single point with electric field gradients (4 atoms, 8,192 k-points): 11 s on 16 vCPUs (AMD EPYC).", "r²SCAN single point with electric field gradients (4 atoms, 3,240 k-points): 21 s on 4 vCPUs (AMD EPYC).", "r²SCAN single point (4 atoms, 1,800 k-points): 17 s on 4 vCPUs (AMD EPYC).", "Together these used 5.5 vCPU-minutes."]}}